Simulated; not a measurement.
{"fragment": "MoH", "formula": "MoH", "face": "Mo(321)", "about": "Part of a network of reactions for the thermal atomic layer deposition of Mo on itself. The slab was cut from the crystal at rev-vdW-DF2's lattice (a = 3.149 Å), and is 8.2 Å thick, with its lowest 45% of atoms held. It has narrow (110) terraces, between close-packed steps. In rev-vdW-DF2's tests of this slab with Cl, CO and an adatom, a finer k-mesh than the energies' moved an energy of adsorption by up to 0.02 eV (0.9%), a wider cell (where the site was the same) by 0.010 eV (0.5%), and more held layers by 0.007 eV (0.4%), where the percentages are of those energies' mean size.", "method": "Plane-wave PAW DFT. rev-vdW-DF2 made the structures and vibrations, from starts that learned potentials proposed, and r²SCAN+rVV10, optB88-vdW and RPBE are single points on those structures. optB88-vdW is close kin to rev-vdW-DF2, so their agreement shows little, and RPBE has no dispersion, so it binds large fragments too weakly. A star marks what is adsorbed. Each fragment is alone in its cell on a clean face, where a film that grows is crowded and rough. Energies are electronic, with no zero-point energy unless they say so. The slab is Mo66, with its lowest 30 atoms held, in a cell of 1.11 nm² by 22.5 Å, with a dipole correction. Its k-mesh is 2×2 shifted for structures and 3×3 for energies, which are extrapolated from a Gaussian smearing of 0.2 eV. Each energy had a search for lower electronic states. rev-vdW-DF2's also tested for a magnet, and the other methods have spin only where it found one. Free molecules and solids were relaxed in rev-vdW-DF2 too, in cells and meshes of their own, and each method has one cutoff for them and the slab. Atoms count as bonded within 1.22 times the sum of their covalent radii plus 0.1 Å, and hollows of different stacking aren't told apart. Wavenumbers are with the slab held still, so by the reduced mass the stretch of a bond to one of its atoms is too low, by up to about half where that atom is much the lighter.", "search": "The learned potential PET-MAD relaxed 32 starts, which were made by docking it at random sites. It then tried 16 changes to the lowest. Another learned potential relaxed 48 more starts. DFT relaxed 2 of the proposed structures.", "known_errors": ["Against 9 binding energies of H, O and small molecules on Ru, Rh and Ir, derived from measurements, the mean absolute error was 0.33 eV (29% of the mean size) in rev-vdW-DF2, 0.49 (43%) in r²SCAN+rVV10, 0.33 (29%) in optB88-vdW and 0.29 (25%) in RPBE. In rev-vdW-DF2, all of them were too strong. RPBE's error is mostly that of NH₃ and two alkanes, which it binds too weakly or not at all. In rev-vdW-DF2, 7 differences between them of over 0.2 eV (0.61 on average) were 25% off, and 100% had the right sign. So rev-vdW-DF2 missed our pass mark (0.2 eV and 25%, with differences under 50% off and 85% right in sign). Trends between faces are barely tested. No measured case had a halogen, a precursor or a large ligand, or was on Mo or a compound.", "In all 26 whole reactions that were checked against tabulated enthalpies (of metal halides, carbonyls and RuO₄), all four methods put the way from the gaseous precursor to the film too far uphill, by a mean 1.6 to 1.9 eV a molecule (47% to 57% of the mean size). Their spread doesn't show this error, and how it's shared among the steps is unknown.", "A random 75 early fragments were searched again, about three times as hard and from another seed. In rev-vdW-DF2 that found a state over 0.1 eV lower (3% of a mean formation energy) in 6 of them, by at most 0.8 eV. The larger ones among them had had about 50 to 65 starts on PET-MAD, where later ones have 112."], "formation_energy_eV": {"reaction": "Mo(solid) + 0.5 H2(g) → MoH*", "rev-vdW-DF2": -0.16, "r²SCAN+rVV10": -0.24, "optB88-vdW": -0.16, "RPBE": -0.08, "range": "0.16 eV, 100% of their mean size (0.08 eV without RPBE)", "signs": "agree"}, "in_rev-vdW-DF2": {"bonded": "Mo to 6 Mo; H to 2 Mo", "bonds_to_the_slab_Å": {"Mo1–Mo(s)": [2.38, 2.61, 2.74, 2.85, 2.98, 3.0], "H2–Mo(s)": [1.96, 2.04]}, "own_bonds_Å": {"Mo1–H2": 2.09}, "bader_charge_e": -0.44, "bader_charges_e": {"Mo1": 0.04, "H2": -0.48}, "work_function_eV": {"clean": 4.45, "with_it": 4.42}, "d_band_centre_of_the_bonded_atoms_when_clean_eV": -0.2, "largest_move_of_a_slab_atom_Å": 0.1, "wavenumbers_cm-1": "93 104 211 688 785 1114", "poses_and_their_eV_above_it_on_the_structures_mesh": [["Mo to 6 Mo; H to 2 Mo", 0.0], ["Mo to 6 Mo; H to 2 Mo", 0.16]], "structure_Å": "Mo1 0.00 0.00 0.69; H2 -1.47 -1.30 1.42; Mo(s) 1.20 -1.78 -1.41; Mo(s) -0.84 0.12 -1.54; Mo(s) 0.15 2.50 -0.67; Mo(s) 2.13 0.64 -0.68; Mo(s) -2.84 -0.67 0.05; Mo(s) -0.81 -2.54 0.05"}, "run_times": ["a search for a fragment's poses with the learned potential PET-MAD (68 atoms): 66 s on 16 vCPUs (AMD EPYC).", "relaxations with a learned potential, and not DFT (68 atoms): 8 s on one shared H100.", "rev-vdW-DF2 relaxation of a slab, 3 runs (66 to 68 atoms): 29 to 225 s each on 16 vCPUs (AMD EPYC, Intel Xeon).", "rev-vdW-DF2 single point on a slab, with a search for lower electronic states, 3 runs (66 to 68 atoms): 15 to 813 s each on 16 vCPUs (AMD EPYC, Intel Xeon).", "r²SCAN+rVV10 single point on a slab, with a search for lower electronic states, 2 runs (66 to 68 atoms): 109 to 196 s each on 16 vCPUs (AMD EPYC, Intel Xeon).", "optB88-vdW single point on a slab, with a search for lower electronic states, 2 runs (66 to 68 atoms): 31 to 150 s each on 16 vCPUs (AMD EPYC, Intel Xeon).", "RPBE single point on a slab, with a search for lower electronic states, 2 runs (66 to 68 atoms): 29 to 54 s each on 16 vCPUs (AMD EPYC, Intel Xeon).", "rev-vdW-DF2 force constants of an adsorbate by finite differences in the DFT code (68 atoms): 124 s on 16 vCPUs (AMD EPYC)."]}